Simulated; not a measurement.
{"formula": "CrMn2Ir5", "space_group": "Pbam", "property": "magnetocrystalline anisotropy and orbital moments", "method": {"name": "r²SCAN with spin–orbit coupling, in the projected form, by second variation, summed by tetrahedra, without the spins' canting", "program": "dft", "known_error": "On 20 ferromagnetic metals in our tests, given their measured structures and orders, it had the measured easy direction for 16 and the anisotropy constant within a factor of two for 10, but another order can reverse its sign. r²SCAN has no unique form for spins that can tilt. On 60 random magnets with small cells, in the DFT code but with smearing, older PAW data and coarser k-meshes, the spin–orbit part in its multicollinear form, which we trust less, differed from the projected form's by a median of 21%, and had the other sign for 6."}, "notes": ["In the calculated order, spins are opposed in all of the Cr–Mn pairs at 2.72 Å and in none of the Mn–Mn pairs at 3.76 Å. The real crystal's pattern can be another.", "The anisotropy is for 0 K, and includes the dipolar energy. We haven't tested the orbital moments against measurements.", "An element's sites are numbered as they come in the structure.", "The remaining notes are on the crystal's structure and ground state.", "r²SCAN puts the magnetic metals Cr, Fe and Co too low in energy beside many of their compounds, so one that has been made can seem unstable, most of all where that element is among its competing phases.", "r²SCAN can give a metal moments that are too large, or that the real one lacks, and can choose the wrong order."], "caution": "Some of these results are doubtful; see the notes after them.", "values": {"anisotropy_constant_MJ_per_m3": 0.31, "anisotropy_energy_meV_per_magnetic_atom": 0.071, "easy_axis": "c", "hard_axis": "b", "direction_is_clear_of_the_k_point_error": false, "spin_magnetisation_T": 0.23, "orbital_moments_μB": {"spins along c": {"Cr": 0.074, "Mn": 0.085, "Ir1": 0.061, "Ir2": 0.095, "Ir3": 0.104}, "spins along a": {"Cr": 0.07, "Mn": 0.074, "Ir1": 0.09, "Ir2": 0.132, "Ir3": 0.055}}}, "structure": {"cell": {"a": 5.357, "b": 10.706, "c": 3.829}, "sites": [["Cr", "2a", 0, 0, 0], ["Mn", "4h", 0.2424, 0.3735, 0.5], ["Ir", "2c", 0, 0.5, 0], ["Ir", "4g", 0.0084, 0.7529, 0], ["Ir", "4h", 0.2416, 0.1243, 0.5]], "relaxed_in": "r²SCAN", "starting_structure": "a calculated one from the Alexandria database"}, "ground_state": {"method": "r²SCAN", "program": "dft", "energy_above_hull_meV_per_atom": 78, "magnetic_order": "ferrimagnetic"}, "notes_on_the_results": {"notes": ["Spin–orbit coupling is added to the collinear state by second variation. In r²SCAN the spin moments within atomic spheres are Cr −2.78, Mn 3.23, Ir1 −0.20, Ir2 −0.27, Ir3 −0.19 μB. The magnetic atoms are taken to be those of Cr and Mn.", "The easiest direction comes out as c. Spins along a cost 0.071 meV per magnetic atom more, and along b, the hardest, 1.097. The barrier between the first two is K = 0.31 MJ/m³, to within about 0.20 from the k-points and how they are summed. K is too near its error, so which direction is easier isn't settled.", "In meV per magnetic atom, the energy along a less that along c is made of −0.003 from spin–orbit coupling in second variation with smearing, +0.090 from removing the smearing and −0.016 from the dipolar fields between the atoms (without a sample's shape). Half the change in each element's spin–orbit energy is Cr +0.005, Mn −0.050, Ir +0.418. That splits what two elements cause together equally between them, and would add up to the first part if second order were exact. Here the shares add up to +0.373, which is far from it, so they are at best a rough guide to which element causes the anisotropy.", "Orbital moments are means over a site's atoms, projected on orthogonalised (Löwdin) atomic orbitals, in second variation, and positive where parallel to the atom's spin.", "The anisotropy field 2|K|/M would be 3.33 T and the hardness 2.68, but no field, magnetic hardness or energy product is given as a value, since K's sign isn't settled.", "The elements' parts add up to far more than the first part, as second order isn't enough, so second variation may be far off a self-consistent result.", "The dipolar part is summed over the spin density of the run without spin–orbit coupling. It leaves out each atom's field on itself, taking an atom to be all the points that lie nearest to it.", "In its projected form, r²SCAN sees the spin density only along the direction that is being tested, so a tilt of the spins away from that direction has no exchange field. Symmetry lets the spins cant when they lie along some of these directions. The projected form leaves out the energy of that canting, which can exceed the whole anisotropy, and reverse its sign.", "The finest k-mesh has 5,832 points. The directions' energies are summed on it by tetrahedra, which have no smearing but converge more slowly with the k-mesh. The density, the spin and orbital moments and the elements' shares have a Gaussian smearing of 0.1 eV. The PAW data and the cutoff, of 627 eV, are the defaults of the DFT code."]}, "run_times": {"this_property": ["r²SCAN single point (16 atoms, 216 k-points, spin-polarised): 65 s on 8 vCPUs (Intel Xeon).", "NumPy and SciPy, dipolar sum over the spin density: 9 s on 8 vCPUs (Intel Xeon).", "r²SCAN single point with force-theorem magnetic anisotropy, continued from the converged state, 2 runs (16 atoms, 216 k-points, spin-polarised): 11 min (1,728-point k-mesh for the non-self-consistent bands) and 18 min (5,832-point k-mesh for the non-self-consistent bands) on 8 vCPUs (Intel Xeon).", "Together these used 4.1 vCPU-hours."]}}